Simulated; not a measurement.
{"formula": "NH4Cl", "space_group": "P-43m", "property": "the elastic constants, and the bulk, shear and Young's moduli", "method": {"name": "small strains, starting from the crystal as relaxed in BLYP", "program": "our DFT code", "run_in": "BLYP", "as_run": ["Our DFT code strained the relaxed crystal, in BLYP."], "in_general": "The cell is strained slightly along each independent direction, its atoms are relaxed, and the elastic constants are read from the stresses, in the ground state's own method and magnetic order. The moduli are Hill's means for a dense polycrystal at 0 K. They say how a perfect crystal gives at first, and nothing of when it yields or breaks. Our DFT code, VASP or ABINIT gives the forces and stresses, and our own scripts fit the constants to them. Outside our DFT code they also relax the atoms, and they correct VASP's stress for its cutoff.", "caveats": ["The moduli of chains, molecules or separate atoms can depend strongly on how dispersion forces are treated. In our tests on seven such crystals, rVV10 multiplied r²SCAN's bulk modulus by 1.0 to 2.1, most in a noble gas and least in those with hydrogen bonds.", "At room temperature it is cubic, with its NH₄ ions in two orientations at random. This is the cubic form that it takes when cold, in which they all have the same."]}, "notes": ["Our DFT code strained the relaxed crystal, in BLYP.", "The moduli of chains, molecules or separate atoms can depend strongly on how dispersion forces are treated. In our tests on seven such crystals, rVV10 multiplied r²SCAN's bulk modulus by 1.0 to 2.1, most in a noble gas and least in those with hydrogen bonds."], "structure": {"cell": {"a": 3.961}, "sites": [["N", "1a", 0, 0, 0], ["H", "4e", 0.1513, 0.1513, 0.1513], ["Cl", "1b", 0.5, 0.5, 0.5]], "relaxed_in": "BLYP", "starting_structure": "a calculated one from the Materials Project"}, "values": {"bulk_modulus_in_GPa": 19, "shear_modulus_in_GPa": 9, "Young's_modulus_in_GPa": 24}, "notes_on_the_results": {"notes": ["Elastic constants in GPa (atoms relaxed under strains of about 1%): C₁₁ = 39.9, C₁₂ = 9.0, C₄₄ = 6.4.", "A polycrystal, by Hill's mean: bulk modulus 19.3 GPa, shear modulus 9.2 GPa, Young's modulus 23.8 GPa, Poisson's ratio 0.29."]}, "run_times": {"this_calculation": ["Our DFT code, BLYP relaxation in a fixed cell for the elastic constants, 2 runs (6 atoms, 250 k-points, 5 steps): 5 to 7 s each on 4 vCPUs."]}}